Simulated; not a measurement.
{"formula": "CrRhO4", "space_group": "I4_1md", "property": "magnetic ordering temperature, exchange couplings and magnons", "method": {"name": "r²SCAN linear response, with a classical Monte Carlo", "program": "The DFT code and UppASD 6.0.2"}, "notes": ["The spins are turned slightly, with all the electrons free to relax, and the energy is mapped on E = −Σ J e·e over pairs of unit vectors, so a positive J favours parallel spins.", "The response leaves out the U with which the crystal was relaxed.", "The Curie–Weiss temperature is much rougher than an ordering temperature, and can have the wrong sign where couplings compete.", "A coupling's neighbours are the number of such pairs that an atom of its first site has, on average.", "An element's sites are numbered as they come in the structure.", "The remaining notes are on the crystal's structure and ground state.", "r²SCAN+U can choose the wrong magnetic order, or give one to a crystal that really has none."], "caution": "Some of these results are doubtful; see the notes after them.", "values": {"curie_temperature_K": 414, "mean_field_temperature_K": 563, "curie_weiss_temperature_K": 563, "model_keeps_the_order": true, "magnon_bandwidth_meV": 227, "mean_spins_by_hirshfeld_partitioning_μB": {"Cr": 2.09}, "chief_couplings": [{"pair": "Cr–Cr", "distance_Å": 3.5, "neighbours": 4, "J_meV": 25.9}, {"pair": "Cr–Cr", "distance_Å": 5.38, "neighbours": 8, "J_meV": 2.4}, {"pair": "Cr–Cr", "distance_Å": 5.5, "neighbours": 4, "J_meV": 4.2}, {"pair": "Cr–Cr", "distance_Å": 6.01, "neighbours": 2, "J_meV": 2.7}, {"pair": "Cr–Cr", "distance_Å": 6.32, "neighbours": 2, "J_meV": 2.3}, {"pair": "Cr–Cr", "distance_Å": 6.32, "neighbours": 2, "J_meV": 0.6}]}, "structure": {"cell": {"a": 6.315, "c": 6.009}, "sites": [["Cr", "4a", 0, 0, 0], ["Rh", "4a", 0, 0, 0.4958], ["O", "8b", 0, 0.1935, 0.7538], ["O", "8b", 0, 0.1976, 0.242]], "relaxed_in": "r²SCAN+U (U = 1 eV on Cr)", "starting_structure": "a calculated one from the Alexandria database"}, "ground_state": {"method": "r²SCAN+U", "program": "dft", "energy_above_hull_meV_per_atom": 1, "magnetic_order": "ferrimagnetic"}, "notes_on_the_results": {"notes": ["An oxide or a halide without a gap is often a false metal, whose couplings can be far from the real crystal's.", "In this calculation it is a metal. The moments on Rh (0.54 μB), O1 (0.16 μB) and O2 (0.12 μB) count as induced, and not as spins. Induced moments are by Hirshfeld's partitioning. The spins of Cr are given the atoms' own moments, by Hirshfeld's partitioning, since the DFT code's figure for the moment that turns with each is much smaller, or of the other sign. The magnons depend on that choice, and are rough.", "All of one atom's couplings add up to: Cr +146 meV. The model fades them out between 12 and 24 Å, and each sum is of the faded ones, though the chief couplings are given whole.", "In the model this order is stable against every small turn, so no spiral, canting or other order lies lower.", "The magnons are from linear spin-wave theory without anisotropy, and the stiffness D of ħω = Dq² is 715 meV Å². That is an exchange stiffness A of 4.8 pJ/m. The stiffness is for the crystal's own net moment, which is 0.48 times the sum of the model's spins. With the two so far apart, neither stiffness is given as a value. The higher magnons would be broadened by the electrons' spin flips.", "The response is on a k-mesh of 729 points, with a smearing of 0.1 eV.", "A metal's distant couplings converge slowly. In our test on 142 metals of up to 16 atoms, by the force theorem, a k-mesh 1.5 times as fine, with the couplings faded out by 36 Å, changed the mean-field temperature by a median 1%. It changed those stiffnesses and magnon speeds that we would give as values by a median 3%, and one in ten by over 14%, and it reversed the order's stability against small turns in 9 of the metals.", "The remaining notes are on the crystal's structure and ground state.", "The crystal comes out as a metal with its U, which suits insulators: a U favours moments, and an order of charges or orbitals that would open a gap can be missed.", "The ground state leaves out spin–orbit coupling, which is strong on Rh, and can change or remove the moments, and with them the order and any gap."]}, "run_times": {"this_property": ["r²SCAN single point (12 atoms, 5×5×5 k-mesh, spin-polarised, light settings): 18 s on 4 vCPUs (Intel Xeon).", "r²SCAN single point with exchange couplings (12 atoms, 9×9×9 k-mesh, spin-polarised): 14 min on 8 vCPUs (Intel Xeon).", "UppASD, classical Heisenberg Monte Carlo temperature scan with the model's ground state and spin waves (2 spins and 978 couplings per cell, supercells of some thousands of spins): 4.5 min on 2 vCPUs (AMD EPYC).", "Together these used 2.0 vCPU-hours."]}}